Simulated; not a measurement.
{"formula": "WO3", "space_group": "Pbcn", "property": "point defect", "of": {"defect": "O vacancy", "site": ["O", "8d", 0.2181, 0.4948, 0.0122]}, "method": {"name": "DD-RSH-CAM supercell at one k-point, with the atoms held where r²SCAN left them after a search in PBEsol, and corrected for its size", "program": "VASP 6.6.1, with our DFT code for the band gap and the permittivities, and pydefect 0.10.1 for the correction", "known_error": "Seven anion vacancies' levels were 0.2 eV from measured ones on average."}, "notes": ["A shallow level's depth isn't the hybrid's own, since the model takes its mass and permittivity from the study in r²SCAN.", "The remaining notes are on the crystal's structure and ground state.", "A measured crystal that otherwise matches it is reported with a distortion to a lower symmetry, which the calculated one lacks.", "The gap in r²SCAN is typically 20 to 30% too narrow, by our tests."], "caution": "Some of these results are doubtful; see the notes after them.", "values": {"host_band_gap_eV": 3.75, "stable_charges": [2, 1, 0], "further_charges_may_be_stable": true, "transition_levels": [{"charges": "+2/+1", "above_valence_band_eV": 3.74, "below_conduction_band_eV": 0.02, "kind": "shallow donor"}, {"charges": "+1/0", "above_valence_band_eV": 3.75, "below_conduction_band_eV": 0.0, "kind": "shallow donor"}]}, "structure": {"cell": {"a": 7.338, "b": 7.769, "c": 7.58}, "sites": [["W", "8d", 0.2482, 0.2181, 0.0279], ["O", "8d", 0.0004, 0.2206, 0.9655], ["O", "8d", 0.2144, 0.2424, 0.2594], ["O", "8d", 0.2181, 0.4948, 0.0122]], "relaxed_in": "r²SCAN", "starting_structure": "a calculated one from the Materials Project"}, "ground_state": {"method": "r²SCAN", "program": "our DFT code", "energy_above_hull_meV_per_atom": 0, "magnetic_order": "none"}, "notes_on_the_results": {"notes": ["Charges from +2 to 0 were calculated, in a supercell of 64 atoms whose images lie 10.5 Å apart. There, at one mean-value k-point, away from Γ, VASP relaxed eight defect structures with PBEsol, and then, with r²SCAN, the best at each charge that the defect held. A relaxation stops, often at its first step in the second functional, once it is predicted to gain under 4 meV more in the first or 8 meV in the second, and that gain is counted. One that runs out of steps may have up to 50 meV left. The size correction (after Kumagai and Oba) uses a static permittivity of 11 to over 200 by axis. Of three sites it is on the one that is lowest at a charge of +2, by 0.28 and 1.03 eV in PBEsol. Its other charges were started only there, and on another site its levels may differ.", "VASP then ran DD-RSH-CAM on two of the defect's structures and on the perfect cell, with the atoms held. Those are the states that were stable in r²SCAN or might become so, and the hybrid hasn't tested any other charge. The valence-band top is the perfect cell's highest level, moved by r²SCAN's step from its k-point to the true top, and the gap of 3.8 eV is DD-RSH-CAM's by our DFT code. These values leave out spin–orbit coupling, which narrows the ground state's gap by 0.07 eV. DD-RSH-CAM's share of exact exchange falls from 100% at short range to 19% at long range, which is the inverse of the crystal's electronic permittivity, and is half way between at 0.4 Å. Where a band edge is made of d levels whose shell isn't full, DD-RSH-CAM's gap can be far too wide: by 1 to 3 eV in the monoxides from MnO to NiO (Liu et al., 2020, J. Phys.: Condens. Matter 32, 015502). In our tests it is 0.7 eV too wide in TiO₂, whose shell is empty, and in LiCoO₂, whose cobalt has no moment, it is 6.5 eV where HSE06 gives 4.2.", "As the Fermi level rises through the gap, the defect's charge goes from +2 to +1, then 0. (+2/+1) is shallow: no deeper state of its electron was found, and a hydrogen-like model with a calculated band mass of 0.42 free-electron masses binds it by roughly 0.017 eV. (+1/0) is shallow: no deeper state of its electron was found, and a hydrogen-like model with a calculated band mass of 0.42 free-electron masses binds it by under 0.01 eV. No negative state was found to be stable in the gap.", "Counting from the valence-band top, the study from r²SCAN's energies, in HSE06's gap of 2.9 eV, has (+2/+1) shallow, about 0.017 eV from the conduction-band bottom by a hydrogen-like model; (+1/0) shallow, under 0.01 eV from the conduction-band bottom by a hydrogen-like model.", "At a charge of +2, its nearest W (at first 1.76 Å away) moves about 0.55 Å outwards.", "In DD-RSH-CAM some of the charge is in a band at a charge of +1, so that state is left out.", "At a charge of +2, DD-RSH-CAM leaves a force of 1.5 eV/Å, net of any in the perfect cell, on an atom, so that state might gain up to some tenths of an eV by relaxing.", "No run was made at a negative charge, since the search stops where PBEsol shows no level of the defect's own for more electrons, so such a state isn't ruled out.", "These further numbers aren't settled. A state at a charge of +1 isn't counted, since some of the charge is in a band. If it is counted, then by DD-RSH-CAM's own states, at +2 and +1, (+2/+1) lies 0.09 eV inside the conduction band. The energy of so spread an electron depends on the cell. At its one k-point, the perfect crystal's lowest empty level lies 0.21 eV above the conduction-band bottom, and the electron gains up to 0.36 eV by exchange with itself."]}, "run_times": {"this_property": ["Our DFT code, r²SCAN DFPT permittivity and Born charges with their ground state (32 atoms, 36 k-points, further k-points of its own for the field's response): 1.9 min on 16 vCPUs (AMD EPYC).", "Our DFT code, RPA@r²SCAN dielectric matrix at one q-point with its ground state (32 atoms, 2 k-points, 1,803 empty bands, 150 eV screening cutoff): 73 s on 16 vCPUs (AMD EPYC).", "Our DFT code, DD-RSH-CAM single point (32 atoms, 3×3×3 k-mesh): 2.0 min on 16 vCPUs (AMD EPYC).", "Our DFT code, HSE06 single point (32 atoms, 3×3×3 k-mesh): 70 s on 16 vCPUs (AMD EPYC).", "Our DFT code, r²SCAN single point with band energies (32 atoms, 54 k-points, bands at 4 k-points): 9 s on 16 vCPUs (AMD EPYC).", "Our DFT code, r²SCAN DFPT Γ-point phonons, permittivity and Born charges with their ground state (32 atoms, 36 k-points, further k-points of its own for the field's response): 3.5 min on 16 vCPUs (AMD EPYC).", "Our DFT code, r²SCAN DFPT Γ-point phonons with their ground state (32 atoms, 128 k-points): 3.9 min on 16 vCPUs (AMD EPYC).", "pydefect, finite-size charge corrections, 12 runs: 2 to 4 s each on 4 vCPUs, summing to 34 s.", "Its runs, timed or not, include those on the perfect crystal, and the semilocal search for the defect's structures."]}}